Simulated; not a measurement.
{"formula": "Fr2ZrBr6", "space_group": "Fm-3m", "property": "spin–orbit splittings at the band edges", "method": {"name": "r²SCAN with spin–orbit coupling", "program": "dft", "known_error": "In our tests on 11 semiconductors with no atom heavier than tellurium, r²SCAN's split-off energies were typically 5% under the measured ones (in Carrier and Wei, arXiv:cond-mat/0403409), while its gaps are usually too narrow, and its spin splittings have had only one test against measurement (Sakano et al., arXiv:1205.3005)."}, "notes": ["The bands, and so the gap, were made self-consistent with spin–orbit coupling, with no atom moved.", "The crystal has an inversion, which with time reversal keeps every level twofold, so no band's spins are split.", "The remaining notes are on the crystal's structure and ground state.", "Nearly all the compounds of Fr from which the hull is built are copies of like elements' compounds, so a missing competing phase is likelier than usual.", "The gap of a halide in r²SCAN+rVV10 is typically 25 to 35% too narrow, by our tests."], "values": {"r²SCAN_gap_without_the_coupling_eV": 3.15, "r²SCAN_gap_with_the_coupling_eV": 3.06, "valence_top_at": "Γ", "conduction_bottom_at": "X", "valence_spin_splitting_meV": 0, "valence_spin_splitting_coefficient_α_eV_Å": 0, "conduction_spin_splitting_meV": 0, "conduction_spin_splitting_coefficient_α_eV_Å": 0}, "structure": {"cell": {"a": 10.899}, "sites": [["Fr", "8c", 0.25, 0.25, 0.25], ["Zr", "4a", 0, 0, 0], ["Br", "24e", 0.2418, 0, 0]], "relaxed_in": "r²SCAN+rVV10", "starting_structure": "a guess, made by putting other elements into another crystal's structure, with its cell estimated from like compounds, by learned potentials and a fit to DFT's volumes"}, "ground_state": {"method": "r²SCAN+rVV10", "program": "dft", "energy_above_hull_meV_per_atom": 0, "magnetic_order": "none"}, "notes_on_the_results": {"notes": ["Without the coupling, the valence edge at Γ is a threefold level. With it, the second pair of levels there lies under 1 meV lower than the first, and the third 22 meV lower. The closest fit to one threefold level has a split-off energy of 22 meV. That doesn't count as a value, since without the coupling another level lies only 152 meV beyond it, and may be among those pairs.", "Without the coupling, the conduction edge isn't a threefold level that lies clear of the other bands, so it gets no split-off energy."]}, "run_times": {"this_property": ["r²SCAN single point, 2 runs (9 atoms): 5 s (3×3×3 k-mesh) and 6 s (5×5×5 k-mesh) on 4 vCPUs (Intel Xeon).", "r²SCAN single point with band energies, 2 runs (9 atoms, 3×3×3 k-mesh): 5 s (bands at 5 k-points) and 7 s (bands at 21 k-points) on 4 vCPUs (Intel Xeon).", "r²SCAN+SOC single point with band energies (9 atoms, 3×3×3 k-mesh, with a search for the band edges over many further k-points): 26 s on 16 vCPUs (AMD EPYC).", "Together these used 8.5 vCPU-minutes."]}}